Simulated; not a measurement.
{"material": "amorphous SiO₂/largely crystalline HfO₂ with an oxide layer of 50% La and 50% Lu, at 3.6×10¹⁴ cations/cm²", "family": "thinner and thicker dipole layers between amorphous silica and largely crystalline hafnia", "design": {"dopant": "Lu", "codopant": "La", "share": 50, "cations": 4}, "added_cations_1e14_per_cm2": {"La": 1.81, "Lu": 1.81}, "method": "Learned potentials made this structure. NEP89 quenched the two films, and PET-MAD relaxed them, and then, with every mass set to 25 u, melted the middle of the stack at 5000 K, held it at 3200 K for 4.5 ps, cooled it to 1400 K in 9 ps and then to 100 K, and relaxed it. r²SCAN at 500 eV (PAW, Γ point, dipole correction) then relaxed it for up to 12 steps, towards 0.12 eV/Å. Atoms tagged 0 stayed where the potentials put them, and those tagged 2 moved as one body. The undoped stacks' and crystalline oxides' values were calculated beforehand in the DFT code, with the same PAW files. A threshold shift is the vacuum step of a blank, which is the same stack with a layer of HfO₂, less this stack's. The blank's layer has as many cations as this one. What HSE06 adds to the blank is taken from a blank with eight. No cell was tested for whether bonds still join the silica to the hafnia.", "check_against_measurements": "At this dose the method failed its check. With La, Al and Y, mean shifts from the blank were 0.165 V off, where predicting no shift gives 0.166, though the three came out in the measured order. From the stack with no layer, which wasn't the check's zero, they were 0.05 V off. The measured values were interpolated or scaled from other doses, and the other elements and quantities are unchecked at this one. Measured with La alone, in other stacks: −55 mV for each 10¹⁴/cm² (Suarez-Segovia et al., IEEE Electron Device Letters), and −0.35 V from a cap of unknown dose (Sato et al., VLSI Symposium 2008). No measured shift was compared for Lu.", "limits": "There is no silicon channel, gate metal or fixed charge, and the layer was put at the interface by hand. The potentials have no explicit long-range electrostatics. PET-MAD's energies favour large dipoles more than r²SCAN's do, so it probably exaggerates differences between layers. The slab's free faces can set its gap. The melt's height is fixed by an assumed volume for each oxide, which the added thickness mostly repeats.", "note": "This is one small glass. Its step scatters from glass to glass by 0.6 to 1.2 V, depending on the layer, so only the mean of many is a prediction. A state's shares are as the DFT code divides it among the atoms, and another division would give other shares.", "zero_of_the_shifts": "The blank only adds HfO₂ to HfO₂, which should shift nothing, yet its vacuum step lies 0.21 ± 0.05 V from that of the stack with no layer, for an unknown cause. So the zero of these shifts is unsure by about that much, and those from the blank were mostly more negative than the measured ones.", "threshold_shift_of_all_cells_V": {"mean": -0.319, "standard_error": 0.07, "cells": 128, "mean_from_the_stack_with_no_layer": -0.106}, "r2SCAN": {"vacuum_step_hafnia_less_silica_eV": -2.291, "slab_gap_eV": 4.099, "highest_filled_state_shares": {"Si": 0.0, "O": 0.94, "Hf": 0.06, "La": 0.0, "Lu": 0.0}, "lowest_empty_state_shares": {"Si": 0.0, "O": 0.39, "Hf": 0.61, "La": 0.0, "Lu": 0.0}, "threshold_shift_V": 0.075, "largest_force_left_eV_per_angstrom": 0.084, "dopants": {"La": {"effective_coordination_number": 4.64, "oxygen_bond_angstrom": 2.4, "share_of_its_oxygens_on_Si": 0.7, "share_of_its_oxygens_on_Hf": 0.4}, "Lu": {"effective_coordination_number": 4.57, "oxygen_bond_angstrom": 2.207, "share_of_its_oxygens_on_Si": 0.75, "share_of_its_oxygens_on_Hf": 0.25}}, "Si_O_Si_bridges": 40, "oxygens_on_one_Si": 16, "O_O_bonds": 0}, "structure_from_the_learned_potentials": {"cell_angstrom": [10.5, 10.5, 28.0], "elements": "Si O Si Si Si O O Si O O Si O O O O O Si O Si O O O O Si O Si Si O O O O Si O O O Si Si Si O O O Si Si Si Si O Si O O O O O O Si O O Si O O O O O O O O O Si O O Si O O Hf Hf O O O O Hf O Hf O O O O O O O Hf O O O O Hf Hf O O O Hf Hf O O Hf Hf O O O Hf O O O O O O O Hf Hf O Hf O O O O O O O O Hf O Hf O Hf Hf O O Hf O Hf O Hf O Hf Hf O O La O Lu O O O Lu La O", "tags": "0001010000011000011101010110001101000011101101101010110000110100111010112122212111221112112122221221222122112211222122111122111212112112212211111111111111", "positions_angstrom": [[4.517, 4.554, 6.216], [3.075, 4.313, 6.91], [4.161, 9.939, 6.233], [7.99, 9.651, 14.287], [8.043, 7.101, 6.299], [4.268, 0.817, 10.276], [4.951, 3.144, 5.56], [3.866, 0.668, 8.714], [1.1, 3.578, 8.576], [8.564, 9.489, 8.665], [5.426, 1.963, 6.577], [7.367, 0.466, 10.623], [10.167, 2.245, 12.794], [9.339, 2.092, 8.304], [1.422, 2.11, 6.469], [8.844, 5.83, 5.702], [1.598, 0.598, 7.05], [4.695, 7.635, 11.662], [3.753, 7.324, 12.927], [6.8, 0.252, 14.135], [9.036, 8.365, 6.361], [2.215, 7.805, 12.931], [6.899, 2.22, 7.142], [0.319, 4.675, 13.943], [2.257, 0.732, 8.528], [6.103, 7.146, 10.953], [7.976, 9.581, 10.151], [7.51, 6.721, 7.797], [4.508, 1.939, 7.931], [8.569, 0.456, 6.408], [9.277, 9.146, 11.006], [10.168, 9.534, 12.254], [5.689, 4.797, 7.323], [3.669, 4.389, 15.245], [2.621, 10.382, 6.014], [6.006, 6.187, 8.095], [9.541, 4.578, 6.418], [8.461, 1.982, 6.923], [1.488, 1.069, 14.548], [5.796, 6.134, 9.712], [0.769, 6.128, 14.487], [9.264, 9.726, 7.198], [6.036, 1.255, 15.337], [3.34, 4.21, 13.634], [1.624, 3.633, 7.023], [3.838, 2.964, 12.754], [9.219, 3.349, 12.005], [5.227, 0.574, 5.762], [7.025, 6.425, 12.106], [0.638, 4.596, 6.159], [3.727, 5.712, 13.117], [5.017, 7.252, 7.375], [7.662, 3.076, 12.098], [7.322, 6.548, 13.696], [9.304, 4.631, 8.052], [4.519, 5.859, 5.225], [5.155, 7.275, 5.748], [0.322, 10.137, 7.242], [8.36, 5.621, 14.525], [4.273, 8.057, 14.312], [6.736, 7.377, 5.364], [0.984, 10.37, 12.003], [4.384, 8.617, 5.327], [4.37, 9.854, 7.873], [9.156, 10.328, 13.347], [9.81, 3.475, 10.498], [0.973, 7.651, 13.99], [8.979, 3.137, 5.901], [6.041, 5.886, 14.506], [10.008, 3.449, 8.937], [2.811, 6.729, 16.703], [6.836, 8.432, 10.368], [3.704, 2.842, 21.254], [2.189, 6.594, 18.622], [8.947, 1.431, 20.769], [3.706, 1.47, 22.729], [1.957, 3.96, 20.952], [3.746, 2.574, 19.111], [0.205, 2.846, 21.25], [7.156, 2.518, 19.095], [3.861, 3.803, 17.261], [8.662, 4.674, 17.123], [5.452, 1.432, 20.768], [3.702, 6.73, 22.7], [7.482, 8.152, 13.994], [0.556, 7.935, 18.788], [5.548, 5.174, 16.906], [1.959, 9.217, 20.94], [5.518, 6.475, 18.699], [5.652, 7.778, 16.959], [7.204, 4.291, 22.773], [7.112, 5.366, 19.043], [3.701, 4.288, 22.775], [0.208, 8.1, 21.221], [5.452, 5.438, 22.338], [8.953, 3.957, 20.958], [6.226, 0.244, 16.64], [3.71, 9.526, 22.759], [8.957, 0.176, 22.346], [10.463, 8.903, 17.124], [5.452, 3.958, 20.963], [0.206, 4.29, 22.767], [7.207, 8.097, 21.225], [4.533, 6.631, 15.711], [0.204, 6.73, 22.692], [5.45, 6.685, 20.746], [0.335, 5.313, 18.422], [8.817, 6.192, 18.626], [5.462, 9.215, 20.944], [1.957, 6.69, 20.742], [9.33, 1.999, 16.888], [3.74, 5.198, 18.726], [7.202, 1.472, 22.73], [0.209, 9.528, 22.759], [0.206, 1.471, 22.72], [8.706, 1.324, 18.714], [3.708, 8.098, 21.222], [7.202, 6.73, 22.701], [7.195, 4.49, 15.768], [3.738, 7.774, 19.148], [8.699, 9.773, 15.748], [6.994, 2.61, 15.109], [8.948, 6.686, 20.743], [7.211, 9.527, 22.764], [10.422, 3.693, 15.194], [1.073, 8.58, 15.333], [9.179, 9.946, 18.207], [1.956, 5.438, 22.331], [7.167, 7.856, 19.107], [7.202, 2.844, 21.256], [0.115, 2.405, 19.064], [7.331, 9.122, 17.504], [8.954, 5.438, 22.333], [1.181, 0.035, 17.333], [1.718, 3.991, 13.381], [5.459, 0.176, 22.348], [1.96, 1.434, 20.767], [10.485, 3.657, 17.279], [8.957, 9.215, 20.941], [1.96, 0.176, 22.345], [5.277, 2.504, 16.971], [2.069, 1.364, 18.611], [5.448, 1.263, 18.568], [6.974, 10.49, 18.958], [1.974, 2.916, 17.219], [5.889, 1.581, 11.829], [10.254, 8.114, 13.069], [1.779, 1.725, 12.588], [3.688, 0.291, 18.005], [9.81, 4.727, 12.696], [4.543, 1.156, 14.739], [9.945, 1.459, 14.817], [3.054, 10.195, 15.684], [8.822, 7.561, 17.15]]}, "structure_after_r2SCAN": {"cell_angstrom": [10.5, 10.5, 28.0], "elements": "Si O Si Si Si O O Si O O Si O O O O O Si O Si O O O O Si O Si Si O O O O Si O O O Si Si Si O O O Si Si Si Si O Si O O O O O O Si O O Si O O O O O O O O O Si O O Si O O Hf Hf O O O O Hf O Hf O O O O O O O Hf O O O O Hf Hf O O O Hf Hf O O Hf Hf O O O Hf O O O O O O O Hf Hf O Hf O O O O O O O O Hf O Hf O Hf Hf O O Hf O Hf O Hf O Hf Hf O O La O Lu O O O Lu La O", "tags": "0001010000011000011101010110001101000011101101101010110000110100111010112122212111221112112122221221222122112211222122111122111212112112212211111111111111", "positions_angstrom": [[4.517, 4.554, 6.216], [3.075, 4.313, 6.91], [4.161, 9.939, 6.233], [8.227, 9.317, 14.215], [8.043, 7.101, 6.299], [4.228, 0.796, 10.292], [4.951, 3.144, 5.56], [3.866, 0.668, 8.714], [1.1, 3.578, 8.576], [8.564, 9.489, 8.665], [5.426, 1.963, 6.577], [7.477, 0.232, 10.779], [10.348, 2.014, 12.66], [9.339, 2.092, 8.304], [1.422, 2.11, 6.469], [8.844, 5.83, 5.702], [1.598, 0.598, 7.05], [4.898, 7.451, 11.702], [3.94, 7.126, 12.933], [7.074, -0.051, 14.086], [9.036, 8.365, 6.361], [2.411, 7.597, 12.879], [6.899, 2.22, 7.142], [0.527, 4.434, 13.91], [2.257, 0.732, 8.528], [6.27, 6.934, 10.96], [8.106, 9.406, 10.183], [7.51, 6.721, 7.797], [4.508, 1.939, 7.931], [8.569, 0.456, 6.408], [9.482, 8.956, 10.897], [10.385, 9.254, 12.158], [5.689, 4.797, 7.323], [3.832, 4.104, 15.217], [2.621, 10.382, 6.014], [6.006, 6.187, 8.095], [9.541, 4.578, 6.418], [8.461, 1.982, 6.923], [1.706, 0.845, 14.39], [5.832, 6.011, 9.699], [0.978, 5.887, 14.445], [9.264, 9.726, 7.198], [6.326, 0.939, 15.267], [3.508, 3.985, 13.608], [1.624, 3.633, 7.023], [4.044, 2.774, 12.714], [9.358, 3.166, 12.007], [5.227, 0.574, 5.762], [7.178, 6.106, 12.048], [0.638, 4.596, 6.159], [3.9, 5.517, 13.173], [5.017, 7.252, 7.375], [7.81, 2.903, 12.2], [7.5, 6.23, 13.639], [9.304, 4.631, 8.052], [4.519, 5.859, 5.225], [5.155, 7.275, 5.748], [0.322, 10.137, 7.242], [8.538, 5.328, 14.504], [4.451, 7.84, 14.326], [6.736, 7.377, 5.364], [1.203, 10.094, 11.926], [4.384, 8.617, 5.327], [4.37, 9.854, 7.873], [9.414, 10.012, 13.307], [9.815, 3.42, 10.487], [1.147, 7.396, 13.896], [8.979, 3.137, 5.901], [6.216, 5.576, 14.443], [10.008, 3.449, 8.937], [2.983, 6.481, 16.63], [7.036, 8.203, 10.398], [3.96, 2.439, 21.168], [2.414, 6.243, 18.532], [9.203, 1.028, 20.683], [3.962, 1.067, 22.642], [2.212, 3.557, 20.866], [4.005, 2.201, 19.032], [0.461, 2.442, 21.163], [7.421, 2.128, 19.006], [4.1, 3.434, 17.198], [8.889, 4.289, 17.058], [5.708, 1.028, 20.682], [3.958, 6.327, 22.613], [7.674, 7.844, 13.883], [0.776, 7.568, 18.729], [5.742, 4.851, 16.828], [2.215, 8.814, 20.854], [5.755, 6.109, 18.609], [5.889, 7.432, 16.884], [7.46, 3.887, 22.687], [7.339, 4.985, 18.948], [3.957, 3.885, 22.688], [0.463, 7.697, 21.134], [5.708, 5.035, 22.252], [9.209, 3.554, 20.871], [6.507, -0.06, 16.575], [3.966, 9.123, 22.672], [9.213, -0.228, 22.26], [10.689, 8.54, 17.046], [5.708, 3.555, 20.876], [0.462, 3.887, 22.681], [7.463, 7.694, 21.138], [4.706, 6.317, 15.642], [0.459, 6.327, 22.606], [5.706, 6.282, 20.66], [0.582, 4.938, 18.341], [9.052, 5.817, 18.543], [5.717, 8.812, 20.857], [2.212, 6.287, 20.656], [9.611, 1.617, 16.8], [3.943, 4.836, 18.634], [7.457, 1.069, 22.644], [0.464, 9.124, 22.672], [0.462, 1.068, 22.633], [8.966, 0.937, 18.623], [3.964, 7.694, 21.136], [7.457, 6.327, 22.615], [7.4, 4.172, 15.723], [3.987, 7.401, 19.074], [8.908, 9.368, 15.689], [7.307, 2.282, 15.066], [9.204, 6.283, 20.657], [7.467, 9.124, 22.678], [10.662, 3.418, 15.137], [1.235, 8.351, 15.211], [9.408, 9.563, 18.13], [2.212, 5.035, 22.245], [7.431, 7.463, 19.023], [7.458, 2.441, 21.169], [0.367, 2.027, 18.989], [7.556, 8.741, 17.412], [9.21, 5.035, 22.247], [1.429, -0.349, 17.293], [1.904, 3.762, 13.299], [5.715, -0.227, 22.261], [2.216, 1.03, 20.681], [10.73, 3.289, 17.204], [9.212, 8.812, 20.855], [2.216, -0.227, 22.258], [5.569, 2.206, 16.896], [2.321, 0.996, 18.524], [5.716, 0.907, 18.464], [7.204, 10.096, 18.882], [2.216, 2.535, 17.132], [5.995, 1.459, 11.834], [10.449, 7.797, 12.917], [1.983, 1.49, 12.397], [3.945, -0.017, 17.835], [9.994, 4.516, 12.696], [4.839, 0.894, 14.644], [10.153, 1.193, 14.689], [3.235, 9.966, 15.528], [9.068, 7.178, 17.07]]}, "run_times": ["melt and quench of 2 cells with the learned potential PET-MAD, 64 runs (154 atoms): 2,233 to 4,545 s each on 4 vCPUs (AMD EPYC, Intel Xeon).", "r²SCAN relaxation, 128 runs (154 atoms): 103 to 852 s each on 16 vCPUs (AMD EPYC, Intel Xeon).", "HSE06 single point, 4 runs (154 atoms): 422 to 694 s each on 16 vCPUs (AMD EPYC)."]}